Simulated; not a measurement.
{"formula": "Na3SrB5O10", "space_group": "P-1", "property": "Bader charges", "method": {"name": "r²SCAN, with Bader's analysis of the density", "program": "our DFT code", "known_error": "In our tests on over 100 crystals, our DFT code's and VASP's mean charges of an element differed by 0.01 e in the median, and by about 0.3 e at most, in perchlorates, where our DFT code's match a calculation with all the electrons."}, "notes": ["Sites are numbered by element in the order of the structure's list, and are given only where an element's atoms differ by 0.05 e or more.", "A Bader charge is not an oxidation state: in a salt it's usually smaller, and in an alloy it also counts how the atoms share the space.", "Our own script averages the atoms' charges, and gives any maximum of the density on a bond between two like atoms of a non-metal or metalloid to those atoms.", "The remaining notes are on the crystal's structure and ground state.", "The gap in r²SCAN is typically 20 to 30% too narrow, by our tests."], "structure": {"cell": {"a": 7.265, "b": 7.565, "c": 9.702, "alpha": 80.89, "beta": 70.58, "gamma": 61.78}, "sites": [["Na", "2i", 0.1526, 0.4959, 0.3359], ["Na", "2i", 0.2058, 0.2822, 0.9479], ["Na", "2i", 0.2777, 0.0161, 0.6147], ["Sr", "2i", 0.213, 0.9475, 0.2751], ["B", "2i", 0.139, 0.6763, 0.5802], ["B", "2i", 0.1603, 0.7496, 0.046], ["B", "2i", 0.3032, 0.6261, 0.7865], ["B", "2i", 0.3874, 0.335, 0.636], ["B", "2i", 0.4919, 0.7713, 0.8774], ["O", "2i", 0.0127, 0.7944, 0.4981], ["O", "2i", 0.0212, 0.7781, 0.1799], ["O", "2i", 0.1579, 0.6512, 0.9376], ["O", "2i", 0.1708, 0.7504, 0.6876], ["O", "2i", 0.2341, 0.4675, 0.564], ["O", "2i", 0.3205, 0.8195, 0.0108], ["O", "2i", 0.3348, 0.1995, 0.1427], ["O", "2i", 0.4091, 0.4122, 0.7479], ["O", "2i", 0.4706, 0.6883, 0.7697], ["O", "2i", 0.4945, 0.8573, 0.3959]], "relaxed_in": "r²SCAN", "starting_structure": "a measured one from the Crystallography Open Database"}, "values": {"mean_charges_e": {"Na": 0.89, "Sr": 1.67, "B": 2.41, "O": -1.64}, "charges_of_unlike_sites_e": {"O1": -1.62, "O2": -1.63, "O3": -1.65, "O4": -1.64, "O5": -1.67, "O6": -1.66, "O7": -1.62, "O8": -1.65, "O9": -1.65, "O10": -1.61}, "mean_basin_volumes_Å3": {"Na": 8.8, "Sr": 16.7, "B": 1.6, "O": 17.0}}, "ground_state": {"method": "r²SCAN", "program": "our DFT code", "energy_above_hull_meV_per_atom": 0, "magnetic_order": "none"}, "run_times": {"this_property": ["Our DFT code, r²SCAN single point with Bader charges (38 atoms, 100 k-points): 22 s on 16 vCPUs (AMD EPYC)."]}}